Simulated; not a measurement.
{"formula": "Y14ScMg", "space_group": "Amm2", "property": "a calculation that gave no result", "of": {"calculation": "a calculation of field gradients", "settings": {"element": "Sc", "spin_orbit": false}}, "method": {"name": "a calculation of field gradients, for the crystal as relaxed in r²SCAN", "program": "dft"}, "notes": ["The remaining notes are on the crystal's structure and ground state.", "r²SCAN can give a metal moments that are too large, or that the real one lacks, and can choose the wrong order."], "structure": {"cell": {"a": 11.032, "b": 8.524, "c": 11.024}, "sites": [["Y", "2a", 0, 0, 0], ["Y", "2a", 0, 0, 0.4503], ["Y", "4c", 0.2287, 0, 0.2221], ["Y", "4c", 0.2738, 0, 0.6637], ["Y", "4d", 0, 0.2067, 0.7242], ["Y", "4e", 0.5, 0.2146, 0.173], ["Y", "8f", 0.2594, 0.2165, 0.943], ["Sc", "2b", 0.5, 0, 0.4403], ["Mg", "2b", 0.5, 0, 0.8995]], "relaxed_in": "r²SCAN", "starting_structure": "a calculated one from the Alexandria database"}, "ground_state": {"method": "r²SCAN", "program": "dft", "energy_above_hull_meV_per_atom": 66, "magnetic_order": "antiferromagnetic"}, "notes_on_the_results": {"notes": ["The electrons settled in another state when they were calculated again."]}, "run_times": {"this_calculation": ["r²SCAN single point with electric field gradients, with its SCF unconverged, 2 runs (32 atoms, 96 k-points, spin-polarised): 20 to 39 min each on 16 vCPUs (AMD EPYC).", "r²SCAN single point with electric field gradients, 3 runs (32 atoms, spin-polarised): from 21 min to 33 min (both of those: 54 k-points) on 32 vCPUs (AMD EPYC), summing to 77 min.", "Together these used 57 vCPU-hours."]}}